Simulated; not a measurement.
{"formula": "Mg3In4Ga", "space_group": "C2/m", "property": "optical response and colour of a metal", "method": {"name": "r²SCAN", "program": "dft", "known_error": "In our tests on 21 metals, its reflectance near 633 nm missed the measured one by 4 percentage points in the median, but by 19 to 28 in copper, TiN and AuAl₂, and in an earlier test by 38 in VN."}, "notes": ["The spectrum is that of independent particles, without local fields or spin–orbit coupling. The free electrons' damping isn't calculated, but taken as 0.1 eV. The transitions between bands are smeared by 0.1 eV, and their lifetimes, which would smooth peaks and dips, are left out.", "A reflectance is a flat surface's at normal incidence, and the colour is that of its mirror reflection in daylight. They and ε are means over polarisations. The film is free-standing and has that mean ε, and the sunlight is AM1.5G. The sphere is far smaller than the wavelength, and a value for a range is a mean over photon energy. The dip is the lowest clear local minimum from 390 to 750 nm, and its place is only rough.", "The lowest plasmon is taken as the first energy at which ε₁ rises through zero with an ε₂ under 2, or under 5 if that zero is sharp. The strongest peak of energy loss can lie far higher. Over 8 eV ε₁ often grazes zero, so the plasmon can be many eV wide, and another zero could have counted. Its energy hasn't been tested against measurement.", "The remaining notes are on the crystal's structure and ground state.", "The crystal's structure is within 0.1 Å of space group Immm."], "values": {"unscreened_plasma_energy_of_free_electrons_eV": 7.39, "least_unscreened_plasma_energy_over_polarisations_eV": 6.85, "polarisation_of_plasmon_and_onset": "in the direction in which the crystal conducts best", "lowest_plasmon_eV": 11.49, "interband_onset_eV": null, "reflectance_percent": {"450 nm": 85, "550 nm": 82, "633 nm": 81, "650 nm": 81}, "permittivity_at_633_nm": {"ε1": -30, "ε2": 22}, "dip_in_reflectance": {"wavelength_nm": 750, "reflectance_percent": 78}, "interband_ε2": {"0.5 eV": 115, "0.75 eV": 98, "1 eV": 72, "1.25 eV": 48, "1.5 eV": 30, "2 eV": 21, "3 eV": 6.3, "5 eV": 1.4}, "plasmonic_quality_−ε1/ε2_at_633_nm": 1.4, "colour_CIELAB": {"L*": 93, "a*": 0, "b*": -2, "C*": 2}, "sunlight_absorbed_by_an_opaque_piece_percent": 16, "daylight_through_a_10_nm_film_percent": 14, "width_of_hyperbolic_range_eV": 0.0, "absorption_of_a_small_sphere_in_water_um2_per_um3": {"400 to 700 nm": 5.5, "700 to 1350 nm": 2.3}, "mean_interband_ε2_from_800_to_2500_nm": 71}, "structure": {"cell": {"a": 25.014, "b": 4.453, "c": 3.401, "beta": 97.61}, "sites": [["Mg", "2a", 0, 0, 0], ["Mg", "4i", 0.15, 0, 0.6496], ["In", "4i", 0.279, 0, 0.7792], ["In", "4i", 0.4028, 0, 0.9028], ["Ga", "2d", 0, 0.5, 0.5]], "relaxed_in": "r²SCAN", "starting_structure": "a calculated one from the Alexandria database"}, "ground_state": {"method": "r²SCAN", "program": "dft", "energy_above_hull_meV_per_atom": 82, "magnetic_order": "none"}, "notes_on_the_results": {"notes": ["The free electrons' plasma energy is 7.39 eV (7.9 along c, 7.3 along b and 6.8 perpendicular to the bc plane). The plasmon is given for light polarised in the direction in which the crystal conducts best. With the transitions between bands, the lowest plasmon lies at 11.49 eV, where that polarisation's ε₁ rises through zero and ε₂, with the free electrons' part, is 0.10.", "For light polarised in the direction in which the crystal conducts best, the ε₂ of the transitions between bands is already over 1 at 0.3 eV, the lowest energy that is looked at, so no onset is given. A clear window, in which it stays under 1 just above the plasmon, is looked for only where the plasmon lies under 5 eV.", "At 633 nm, by axis, ε is −48 + 17i perpendicular to the bc plane, −36 + 17i along c and −7.2 + 32i along b. Depending on the polarisation, the reflectance runs from 65 to 91%, a contrast of 26 points.", "The absorption of a small sphere of it in water has no strong, clear peak between 0.5 and 5 eV, but rises to 102 μm² per μm³ by 5 eV. The sphere's plasmon needs ε₁ near −3.5 and a small ε₂.", "The remaining notes are on the crystal's structure and ground state.", "Another structure of this formula, one from Alexandria in space group C2/m, lies 32 meV per atom below the crystal."]}, "run_times": {"this_property": ["r²SCAN single point with independent-particle optics (8 atoms, 320 k-points, 160-point k-mesh for the optics, 104 bands, k·p interpolation between the k-points): 3.0 min on 4 vCPUs (Intel Xeon)."]}}